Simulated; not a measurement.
{"property": "how strain changes a hop's barrier", "host": "diamond", "formula": "C", "defect": "an interstitial Co", "symbol": "Co_i", "method": "Plane-wave PAW DFT, in a supercell of 256 sites with one k-point away from Γ, Gaussian smearing of 0.01 eV and no symmetry, at 0 K and without vibrations, dispersion or spin–orbit coupling. The starts are the lowest form and the highest saddle of the lowest path for long-range travel that a search with elastic bands had found in r²SCAN, without strain and with an older build. r²SCAN relaxed the atoms to 0.005 eV/Å without strain, and to 0.01 at each strain of the series. The saddle, to twice those forces, came from a minimum-mode search that tested its curvature and order once but not its ends, and was mostly followed by relaxations across that mode and our own Newton steps along it. HSE06 and PBEsol each moved the atoms again, without strain. Each method has its own lattice and elastic constants, and its cutoff's middle is 570 eV in r²SCAN, 390 eV in HSE06 and 390 eV in PBEsol. Each relaxed cell was searched for lower electronic states, with an open shell's net spin held. A strained one starts from the unstrained structure and magnetic order, so another form may come lower under strain. Dipoles come from the stress less the perfect supercell's, averaged over the defect's own symmetry.", "known_error": "This kind missed its check against measurements. The main methods missed five measured migration volumes, all small, by 93% of their mean size on average. Only one was in a host with a gap, germanium, where r²SCAN has the right sign but over twice the size. No saddle's anisotropy was checked. A migration volume can depend on the supercell's size, mostly in oxides and Ge. In r²SCAN a larger supercell changed 13 of 77 migration volumes by over 10% and 0.5 Å³, with a median of 19% among those. Ten of them were among the 32 in oxides, and two among the five in Ge.", "definitions": "Strain and stress are positive in tension. The conventional cell's a lies along x and its b in the plane of x and y, and tensors are listed as xx, yy, zz, yz, xz and xy. The elastic dipole is minus the formation energy's slope in the strain, with the atoms' chemical potentials fixed. The relaxation volume is that energy's slope in the pressure, where 1 Å³ is 6.24 meV/GPa. It's the crystal's change of volume at a fixed number of sites. An atom's listed neighbours are only its nearest, and may leave out bonds that are over about a tenth longer. The barrier is the saddle's energy over the lowest form's, which needn't lie beside it, and leaves out the defect's formation. The migration dipole is the saddle's less the mean over the lowest form's orientations, and a positive migration volume means that pressure raises the barrier. Under biaxial strain the crystal is a film on the named plane with a free face, and under uniaxial stress a bar along the named direction with free sides, both by linear elasticity. Slopes are for the printed orientation under each equivalent plane or direction. The series takes at each sign the one that lowers the energy most, as if the defect could turn, and does so for the form and the saddle separately, so it gives the easiest copy of this hop, which needn't be enough for long-range travel. The barrier's slopes hold only while a strain splits the lowest form's orientations by less than kT.", "notes": ["Another form lay within 0.15 eV of the lowest, and could fall below it under strain.", "This charge needn't be the stable one at a given Fermi level."], "host_crystal": {"space_group": "Fd-3m", "a_b_c_Å": {"r²SCAN": [3.56, 3.56, 3.56], "HSE06": [3.545, 3.545, 3.545], "PBEsol": [3.554, 3.554, 3.554]}, "volume_per_atom_Å3": {"r²SCAN": 5.64, "HSE06": 5.57, "PBEsol": 5.61}, "bulk_modulus_GPa": {"r²SCAN": 451, "HSE06": 471, "PBEsol": 451}, "elastic_constants_in_r²SCAN_GPa": {"C11": 1114, "C12": 120, "C44": 588}, "band_gap_eV": {"r²SCAN": 4.36, "HSE06": 5.33, "PBEsol": 4.03}, "gap_under_pressure_meV_per_GPa": {"r²SCAN": 5.2, "HSE06": 5.3, "PBEsol": 5.0}}, "lowest_form": {"charge": 0, "net_spin_μB": 1, "structure_in_r²SCAN": {"point_group_within_0.04_Å": "32", "in_words": "One Co lies between the sites, with 6 C at 1.76 Å. The host's other largest moves are C by 0.35 Å, C by 0.35 Å, C by 0.35 Å and C by 0.35 Å. The largest moments, in μB, are 0.86 on Co.", "nearest_atoms_Å": ["Co 0.00 0.00 0.00", "C -0.68 -0.37 1.58", "C 0.36 0.68 -1.58", "C 0.68 -1.58 0.36", "C 1.58 -0.68 -0.36", "C -1.58 0.36 0.68", "C -0.36 1.58 -0.68"]}, "Bader_charges_and_volumes_in_r²SCAN": "Co +0.77 e and 6.2 Å³", "elastic_dipole_eV": {"r²SCAN": [45.9, 45.9, 45.9, -12.2, -12.2, -12.2], "HSE06": [46.4, 46.4, 46.4, -12.3, -12.3, -12.3], "PBEsol": [44.5, 44.5, 44.5, -11.8, -11.8, -11.8]}, "relaxation_volume_Å3": {"r²SCAN": 16.3, "HSE06": 15.8, "PBEsol": 15.8}}, "saddle": {"charge": 0, "net_spin_μB": 1, "structure_in_r²SCAN": {"point_group_within_0.04_Å": "1", "in_words": "One Co lies between the sites, with 8 C at 1.65 to 2.03 Å and 1 C at 2.22 Å. One C has 3 C at 1.40 to 1.55 Å and 1 Co at 1.65 Å, and lies 0.47 Å from a site of C, which in the perfect crystal has 4 neighbours at a mean 1.54 Å. The host's other largest moves are C by 0.39 Å and C by 0.32 Å. The largest moments, in μB, are 0.73 on Co.", "nearest_atoms_Å": ["C 0.41 0.26 -0.66", "Co -0.41 -0.26 0.66", "C 1.06 1.30 -1.34", "C 1.26 -0.46 0.31", "C -0.72 -0.57 -1.32", "C -0.05 -1.67 1.64", "C -0.99 1.39 0.69", "C -1.87 0.43 1.51", "C -0.84 -0.65 2.49", "C -1.70 -1.48 -0.30", "C -0.85 -2.44 0.61"]}, "Bader_charges_and_volumes_in_r²SCAN": "Co +0.73 e and 6.2 Å³; C -0.15 e and 5.5 Å³", "elastic_dipole_eV": {"r²SCAN": [46.5, 41.8, 43.9, -6.1, -23.9, -1.9], "HSE06": [46.5, 42.0, 44.5, -5.7, -24.0, -1.3], "PBEsol": [45.4, 40.6, 42.7, -5.9, -22.6, -3.0]}, "relaxation_volume_Å3": {"r²SCAN": 15.6, "HSE06": 15.1, "PBEsol": 15.3}}, "hop": {"largest_moves_between_its_ends": "Co by (0.3, 0.3, 0.6) Å", "barrier_eV": {"r²SCAN": 0.41, "HSE06": 0.49, "PBEsol": 0.23}, "migration_dipole_eV": {"r²SCAN": [0.6, -4.1, -2.0, -6.1, -23.9, -1.9], "HSE06": [0.1, -4.4, -1.9, -5.7, -24.0, -1.3], "PBEsol": [0.9, -3.9, -1.8, -5.9, -22.6, -3.0]}, "migration_volume_Å3": {"r²SCAN": -0.6, "HSE06": -0.7, "PBEsol": -0.6}, "slopes_of_the_barrier": {"meV_per_%_of_biaxial_strain": {"(0 0 1)": {"r²SCAN": 31, "HSE06": 39, "PBEsol": 25}, "(0 1 0)": {"r²SCAN": 4, "HSE06": 7, "PBEsol": -1}, "(1 0 0)": {"r²SCAN": 62, "HSE06": 63, "PBEsol": 59}}, "meV_per_%_of_strain_under_uniaxial_stress": {"[1 1 0]": {"r²SCAN": 34, "HSE06": 32, "PBEsol": 42}, "[1 -1 0]": {"r²SCAN": -4, "HSE06": 6, "PBEsol": -18}, "[1 0 -1]": {"r²SCAN": -240, "HSE06": -239, "PBEsol": -229}, "[0 1 1]": {"r²SCAN": 92, "HSE06": 89, "PBEsol": 89}, "[1 0 1]": {"r²SCAN": 245, "HSE06": 246, "PBEsol": 228}, "[0 1 -1]": {"r²SCAN": -31, "HSE06": -26, "PBEsol": -31}}}, "classical_rates_with_an_assumed_prefactor_of_1e13_per_s": {"at_400_°C": {"log10_of_hops_per_s": {"r²SCAN": 9.9, "HSE06": 9.3, "PBEsol": 11.3}, "factor_at_1_GPa_of_pressure": {"r²SCAN": 1.1, "HSE06": 1.1, "PBEsol": 1.1}, "range_of_the_methods_in_decades": 1.9}, "at_1000_°C": "A method's barrier is under 3 kT, so such a rate doesn't apply."}}, "agreement_of_the_methods": "Each of the defect's volumes and slopes has 3 methods. Of the 11 that aren't close to zero, they differ on the sign of 1 (the uniaxial slope for the barrier on [1 -1 0]), and their range is a median 7% of the largest size.", "series_in_r²SCAN": {"hydrostatic_pressure": {"volume_change_%": [-1.5, 0.0, 1.5], "pressure_GPa": [6.98, 0.0, -6.57], "lowest_form": {"change_in_formation_energy_meV": [699, 0, -679], "mean_distance_from_Co_to_its_6_nearest_C_Å": [1.749, 1.757, 1.765]}, "saddle": {"change_in_formation_energy_meV": [671, 0, -651], "mean_distance_from_Co_to_its_5_nearest_C_Å": [1.731, 1.738, 1.746]}, "barrier_eV": [0.382, 0.409, 0.437]}, "biaxial_strain_on_(0 0 1)_unless_another_is_named": {"strain_%": [-2.0, -1.0, 0.0, 1.0, 2.0], "stress_GPa": [-26.09, -12.55, 0.0, 11.63, 22.39], "volume_change_per_unit_strain": 1.78, "lowest_form": {"change_in_formation_energy_meV": [1667, 826, 0, -812, -1610], "mean_distance_from_Co_to_its_6_nearest_C_Å": [1.738, 1.747, 1.757, 1.766, 1.776]}, "saddle": {"plane": ["(1 0 0)", "(1 0 0)", null, "(0 1 0)", "(0 1 0)"], "change_in_formation_energy_meV": [1550, 766, 0, -806, -1595], "mean_distance_from_Co_to_its_5_nearest_C_Å": [1.721, 1.729, 1.738, 1.747, 1.755]}, "barrier_eV": [0.292, 0.349, 0.409, 0.416, 0.425]}, "uniaxial_stress_along_[1 1 0]_unless_another_is_named": {"strain_%": [-1.0, 0.0, 1.0], "stress_GPa": [-12.31, 0.0, 11.54], "volume_change_per_unit_strain": 0.88, "lowest_form": {"direction": ["[1 1 0]", null, "[1 -1 0]"], "change_in_formation_energy_meV": [270, 0, -541], "mean_distance_from_Co_to_its_6_nearest_C_Å": [1.754, 1.757, 1.763]}, "saddle": {"direction": ["[1 0 1]", null, "[1 0 -1]"], "change_in_formation_energy_meV": [150, 0, -646], "mean_distance_from_Co_to_its_5_nearest_C_Å": [1.737, 1.738, 1.745]}, "barrier_eV": [0.29, 0.409, 0.304]}}, "run_times": ["r²SCAN relaxation and search for lower states of the perfect supercell, in the DFT code (256 atoms): 198 s on 8 vCPUs (AMD EPYC).", "r²SCAN relaxation and search for lower states, in the DFT code (257 atoms): 363 s on 8 vCPUs (AMD EPYC).", "r²SCAN relaxations and searches for lower states under strain of the perfect supercell, in the DFT code, 8 runs (256 atoms): 145 to 320 s each on 8 vCPUs (AMD EPYC).", "r²SCAN relaxations and searches for lower states under strain, in the DFT code (257 atoms): 2,103 s on 8 vCPUs (AMD EPYC).", "r²SCAN saddle search and search for lower states, in the DFT code (257 atoms): 2,756 s on 8 vCPUs (AMD EPYC).", "r²SCAN saddle searches and searches for lower states under strain, in the DFT code (257 atoms): 5,224 s on 8 vCPUs (AMD EPYC).", "HSE06 relaxation and search for lower states of the perfect supercell, in the DFT code (256 atoms): 571 s on 8 vCPUs (AMD EPYC).", "HSE06 relaxation and search for lower states, in the DFT code (257 atoms): 30 s on one H200.", "HSE06 saddle search and search for lower states, in the DFT code (257 atoms): 146 s on one H200.", "PBEsol relaxation and search for lower states of the perfect supercell, in the DFT code (256 atoms): 39 s on 8 vCPUs (AMD EPYC).", "PBEsol relaxation and search for lower states, in the DFT code (257 atoms): 157 s on 8 vCPUs (AMD EPYC).", "PBEsol saddle search and search for lower states, in the DFT code (257 atoms): 861 s on 8 vCPUs (AMD EPYC)."]}